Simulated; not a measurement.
{"formula": "Ba8Se3S4", "space_group": "C2/m", "property": "relaxed structure and formation energy", "method": {"name": "r²SCAN+rVV10", "program": "dft", "known_error": "On compounds with a large volume per atom in our tests, it missed measured formation enthalpies by 0.06 eV per atom and volumes by 1.7% on average. Its competing phases and elements may have used any of our builds. Put on one zero, their energies agreed within 0.13 meV per atom in nine of ten, but about one magnetic run in fifty ended in another state."}, "notes": ["A learned potential took the relaxation's first steps, and DFT finished it. No distortion of lower symmetry was looked for, except any that an order of spins or orbitals brings, so the crystal may be unstable against one.", "The hull is built from a list of measured and predicted phases of these elements, in the same method. Most of those were relaxed by a learned potential and then loosely by DFT, which in a few left the potential's cell as it was.", "The states at the Fermi level are averaged over about 0.1 eV.", "A label such as Ba1 counts that element's sites, in the structure's order.", "The formation energy is relative to bcc Ba, trigonal Se and orthorhombic S₈.", "Our list of phases has no other structure of this formula, so none was compared."], "caution": "Some of these results are doubtful; see the notes after them.", "values": {"formation_energy_eV_per_atom": -2.233, "energy_above_hull_meV_per_atom": 31, "cohesive_energy_eV_per_atom": 4.78, "band_gap_eV": 0.0, "states_at_fermi_level_per_eV_per_atom": 0.35, "unenhanced_sommerfeld_coefficient_mJ_per_K2_per_mol_of_atoms": 0.82, "density_g_per_cm3": 4.49, "volume_Å3_per_atom": 36.1, "magnetic_order": "ferromagnetic", "kind_of_order_is_decided_in_this_method": false, "net_moment_μB_per_formula_unit": 0.92, "dimensions_of_bonding": 3, "is_polar": false, "nearest_neighbours_Å": {"Ba–S": 3.15, "Ba–Se": 3.23}, "neighbours": {"Ba1": "3 S (1 at 3.20 and 2 at 3.24 Å) and 3 Se (2 at 3.23 and 1 at 3.27 Å) [BaS₃Se₃ octahedron]", "Ba2": "3 S (1 at 3.16 and 2 at 3.23 Å) and 2 Se at 3.24 Å [BaS₃Se₂ square pyramid]", "Ba3": "4 S (1 at 3.16, 1 at 3.20 and 2 at 3.24 Å) and 1 Se at 3.27 Å [BaS₄Se square pyramid]", "Ba4": "2 S at 3.15 and 3.19 Å and 3 Se (2 at 3.24 and 1 at 3.28 Å) [BaS₂Se₃ square pyramid]", "Se1": "6 Ba (4 at 3.27 and 2 at 3.28 Å)", "Se2": "6 Ba (2 at 3.23 and 4 at 3.24 Å)", "S1": "6 Ba (2 at 3.19 and 4 at 3.20 Å)", "S2": "6 Ba (2 at 3.15 and 4 at 3.16 Å)", "S3": "6 Ba (2 at 3.23 and 4 at 3.24 Å)"}, "lowest_mixture_of_other_formulas": [{"formula": "BaS", "space_group": "Fm-3m", "share_of_atoms": 0.533, "formation_energy_eV_per_atom": -2.448, "structure_is_from": "the Materials Project"}, {"formula": "BaSe", "space_group": "Fm-3m", "share_of_atoms": 0.4, "formation_energy_eV_per_atom": -2.395, "structure_is_from": "the Materials Project"}, {"formula": "Ba", "share_of_atoms": 0.067}], "energy_above_that_mixture_meV_per_atom": 31}, "structure": {"cell": {"a": 12.936, "b": 12.938, "c": 9.133, "beta": 134.89}, "sites": [["Ba", "4g", 0, 0.2526, 0], ["Ba", "4h", 0, 0.2559, 0.5], ["Ba", "4i", 0.2586, 0, 0.5059], ["Ba", "4i", 0.2593, 0, 0.0125], ["Se", "2a", 0, 0, 0], ["Se", "4e", 0.25, 0.25, 0], ["S", "2b", 0, 0.5, 0], ["S", "2d", 0, 0.5, 0.5], ["S", "4f", 0.25, 0.25, 0.5]], "relaxed_in": "r²SCAN+rVV10", "before_relaxation": {"source": "a calculated one from the Alexandria database", "space_group": "C2/m", "cell": {"a": 13.098, "b": 13.102, "c": 9.251, "beta": 134.9}, "sites": [["Ba", "4g", 0, 0.2526, 0], ["Ba", "4h", 0, 0.2547, 0.5], ["Ba", "4i", 0.2573, 0, 0.5059], ["Ba", "4i", 0.2583, 0, 0.0104], ["Se", "2a", 0, 0, 0], ["Se", "4e", 0.25, 0.25, 0], ["S", "2b", 0, 0.5, 0], ["S", "2d", 0, 0.5, 0.5], ["S", "4f", 0.25, 0.25, 0.5]]}}, "notes_on_the_results": {"notes": ["Through its 1 to 3 Se and 2 to 4 S, each Ba shares edges with 8 to 12 Ba, and corners with 6 to 9 Ba (Ba–S/Se–Ba 93 to 180°).", "The relaxed crystal is itself among the listed phases, one from Alexandria.", "The magnetic order is undecided, since a rougher run with opposed spins, which are slight within the atomic spheres, ended near or below parallel spins and wasn't followed up. DFT often gives a metal weak moments that the real one lacks, so this one's may not be real."]}, "run_times": {"relaxation_and_ground_state": ["The learned potential PET-MAD, first guess at the structure, which DFT may not use (15 atoms): 13 s on 4 vCPUs (AMD EPYC).", "r²SCAN+rVV10 single point (15 atoms, 16 k-points, spin-polarised): 25 s on 4 vCPUs (AMD EPYC).", "r²SCAN+rVV10 single point, 8 runs (light settings): from 8 s (15 atoms, 4×4×4 k-mesh) to 64 s (15 atoms, 4×4×4 k-mesh, spin-polarised) on 16 vCPUs (AMD EPYC), summing to 3.3 min.", "r²SCAN+rVV10 relaxation, 4 runs (15 atoms): from 21 s (4×4×4 k-mesh, 5 steps) to 42 s (192 k-points, spin-polarised, 2 steps) on 16 vCPUs (AMD EPYC), summing to 2.0 min.", "r²SCAN+rVV10 single point with band energies (15 atoms, 192 k-points, bands at 144 k-points, spin-polarised): 78 s on 16 vCPUs (AMD EPYC).", "Together these used 1.8 vCPU-hours."]}}